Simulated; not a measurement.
{"formula": "Na3Ce2MnSe6", "space_group": "C2/m", "property": "electric field gradients and quadrupole couplings", "method": {"name": "r²SCAN+rVV10", "program": "dft", "known_error": "In our tests on 74 crystals, none a known magnet or with a U, 83 quadrupole couplings lay typically 10% from the measured ones, but small ones can be far off, and in four salts with nearly degenerate d orbitals Fe's Mössbauer splittings were mostly 1.6 to 3 times too large."}, "notes": ["The gradients are for atoms at rest. Vzz is the tensor's principal value of largest size. A coupling is the size of eQVzz/h, for the isotope's tabulated quadrupole moment Q (Stone, IAEA, INDC(NDS)-0833, 2021). A site's number counts its element's sites in the structure's order.", "Spin–orbit coupling is left out, which can move the gradients at and beside Ce. In our tests it moved some heavy elements' by next to nothing, and Bi's in Bi₂Se₃ by over half.", "The gradients are those of the magnetic state, whose order, uneven filling of the orbitals or slight distortion can give a site a gradient or an asymmetry that the structure's symmetry forbids. Where it makes a site's atoms differ, the largest is given. An NQR line leaves out the hyperfine field of that order, which would split it.", "The remaining notes are on the crystal's structure and ground state.", "r²SCAN leaves the 4f electron of trivalent Ce at the Fermi level, which can make an insulator a metal. A partly filled 4f shell has several states in r²SCAN, and a calculation can end in one that is up to 0.1 eV per atom above the lowest.", "Without a U, r²SCAN+rVV10 can turn an insulating sulfide or selenide with moments into a metal, as r²SCAN did GaV₄S₈ in our tests, though most such metals had no gap in HSE06 either.", "r²SCAN+rVV10 can give a metal moments that are too large, or that the real one lacks, and can choose the wrong order."], "caution": "Some of these results are doubtful; see the notes after them.", "values": {"sites": {"Na1": {"Vzz_1e21_V_per_m2": 0.27, "asymmetry": 0.82, "Vzz_axis": "towards a neighbouring Se", "isotope": "23Na", "quadrupole_coupling_size_MHz": 0.678, "highest_NQR_line_MHz": 0.375}, "Na2": {"Vzz_1e21_V_per_m2": -0.18, "asymmetry": 0.22, "Vzz_axis": "along c", "isotope": "23Na", "quadrupole_coupling_size_MHz": 0.452, "highest_NQR_line_MHz": 0.228}, "Ce": {"Vzz_1e21_V_per_m2": null}, "Mn": {"Vzz_1e21_V_per_m2": 0.38, "asymmetry": 0.17, "isotope": "55Mn", "quadrupole_coupling_size_MHz": 3.04, "highest_NQR_line_MHz": 0.908}, "Se1": {"Vzz_1e21_V_per_m2": 5.69, "asymmetry": 0.19}, "Se2": {"Vzz_1e21_V_per_m2": 5.62, "asymmetry": 0.23}}}, "structure": {"cell": {"a": 7.149, "b": 12.373, "c": 7.247, "beta": 109.27}, "sites": [["Na", "2a", 0, 0, 0], ["Na", "4g", 0, 0.3326, 0], ["Ce", "4h", 0, 0.1668, 0.5], ["Mn", "2d", 0, 0.5, 0.5], ["Se", "4i", 0.2559, 0, 0.7308], ["Se", "8j", 0.2378, 0.3392, 0.7314]], "relaxed_in": "r²SCAN+rVV10", "starting_structure": "a calculated one from the Alexandria database"}, "ground_state": {"method": "r²SCAN+rVV10", "program": "dft", "energy_above_hull_meV_per_atom": 16, "magnetic_order": "antiferromagnetic", "kind_of_order_is_decided_in_this_method": false}, "notes_on_the_results": {"notes": ["In 10²¹ V/m², Vzz comes out as +3.39 (asymmetry 0.08) at Ce. That isn't given as a value, since the f shell may be partly filled, and this calculation can't be relied on for which of its orbitals are filled.", "At Mn, Se1 and Se2, a coarser mesh of k-points may change the gradient by up to a quarter, or by 0.04 × 10²¹ V/m² where it is small.", "Where the asymmetry is near 1, Vzz's sign and axis say little.", "The remaining notes are on the crystal's structure and ground state.", "The magnetic order is undecided, since the lowest states are too close to rank with confidence.", "The ground state's Fermi level lies less than 0.1 eV above a gap of about 0.4 eV, with 2 electrons between them for every 24 atoms, and less than 0.1 eV below a gap of about 0.7 eV, with 2 holes between them for every 24 atoms."]}, "run_times": {"this_property": ["r²SCAN+rVV10 single point with electric field gradients (24 atoms, 378 k-points, spin-polarised): 7.2 min on 32 vCPUs (Intel Xeon).", "r²SCAN+rVV10 single point with electric field gradients (24 atoms, 168 k-points, spin-polarised): 7.0 min on 16 vCPUs (Intel Xeon).", "Together these used 5.7 vCPU-hours."]}}